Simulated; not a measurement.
{"formula": "AgMg2GaTe4", "space_group": "I-42m", "property": "second-order optical susceptibility", "method": {"name": "r²SCAN perturbation theory to third order, for the electrons at low frequency with the ions held, on the structure from r²SCAN+rVV10", "program": "The DFT code, with our own scripts for the figures over directions", "known_error": "In our tests on 17 crystals with gaps over 1.5 eV in r²SCAN, a main entry was typically 15% from the one measured with infrared light and at worst 3 times it, in NaNO₂, and small entries were far rougher."}, "notes": ["The response has local fields but no excitons, and keeps r²SCAN's own gap, which is about 1.8 eV on its k-mesh, though a mesh can miss the band edges.", "d is half of χ⁽²⁾, in Voigt's notation with x, y and z along a, b and c. Symmetry, and Kleinman's at low frequency, gives the entries that aren't listed, and all change sign in the inverted crystal.", "A powder's d is Kurtz and Perry's root mean square over orientations, which ignores phase matching. The largest d is a size, without its sign.", "A direction in square brackets is a lattice vector's.", "The values leave out spin–orbit coupling.", "The remaining notes are on the crystal's structure and ground state.", "r²SCAN+rVV10 puts Cu's and Ag's filled d levels too high, so such a compound's gap is typically 0.6 to 1.1 eV too narrow, and can close.", "With spin–orbit coupling a gap in r²SCAN+rVV10 is usually too narrow, so it needn't be nearer the real one than the gap without."], "values": {"powder_d_pm_per_V": 32.4, "largest_d_with_pump_and_harmonic_polarised_alike_pm_per_V": 44.3, "light_polarised_for_that_d": "along [221]", "d_pm_per_V": {"d14": -38.3}, "refractive_indices_for_light_polarised": {"across c": 2.616, "along c": 2.563}, "miller_ratio_pm_per_V": 0.17}, "structure": {"cell": {"a": 6.403, "c": 12.398}, "sites": [["Ag", "2a", 0, 0, 0], ["Mg", "4d", 0, 0.5, 0.25], ["Ga", "2b", 0, 0, 0.5], ["Te", "8i", 0.2383, 0.2383, 0.3792]], "relaxed_in": "r²SCAN+rVV10", "starting_structure": "a calculated one from the Alexandria database"}, "ground_state": {"method": "r²SCAN+rVV10", "program": "dft", "energy_above_hull_meV_per_atom": 15, "magnetic_order": "none"}, "notes_on_the_results": {"notes": ["Miller's ratio is the powder's d over the cube of the mean linear susceptibility. The run bounds its own numerical error at 0.01 pm/V in an entry of d."]}, "run_times": {"this_property": ["r²SCAN DFPT Raman tensors and χ⁽²⁾ with their ground state (8 atoms, 4×4×4 k-mesh, 9×9×9 k-mesh for the density and further k-points of its own for the field's response): 5.2 min on 16 vCPUs (AMD EPYC)."]}}